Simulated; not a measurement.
{"formula": "Li2Tl2US4", "space_group": "C2/m", "property": "band gap", "method": {"name": "HSE06, without phonons or spin–orbit coupling", "program": "dft", "known_error": "We have no test on such magnets, and in our tests on four magnetic dioxides of actinides HSE06 missed the measured gap by 0.3 eV on average."}, "notes": ["The least direct gap is taken within one spin.", "Spin–orbit coupling, which is left out, may narrow this gap.", "In our tests on 202 insulators with thallium, it took 0.15 eV off the gap in the median, and up to 1.0.", "HSE06's band edges were sought on its k-mesh, at points where the ground state's bands lie at or near their edges, and where its own levels pointed to a narrower gap. So a place that symmetry doesn't fix is usually taken from those bands, and is only rough.", "HSE06 with spin–orbit coupling isn't set up here for magnets.", "Coordinates of k are in the reciprocal axes of the conventional cell.", "The remaining notes are on the crystal's structure and ground state.", "A partly filled 5f shell has several states in r²SCAN, and a calculation can end in one that is up to 0.1 eV per atom above the lowest, with another gap and another ranking of the magnetic orders.", "The ground state's moments on uranium are the spins alone, without the orbital moments that spin–orbit coupling brings. The real moments on uranium, and their order, may be quite different, or they may vanish.", "r²SCAN puts the filled 5f levels of uranium too high and the empty ones too low, so the real gap may be much wider than r²SCAN's.", "r²SCAN can choose the wrong magnetic order, or give one to a crystal that really has none."], "caution": "Some of these results are doubtful; see the notes after them.", "structure": {"cell": {"a": 14.797, "b": 4.116, "c": 7.437, "beta": 110.52}, "sites": [["Li", "4i", 0.3173, 0, 0.0127], ["Tl", "4i", 0.1384, 0, 0.5605], ["U", "2a", 0, 0, 0], ["S", "4i", 0.1946, 0, 0.1665], ["S", "4i", 0.4836, 0, 0.2294]], "relaxed_in": "r²SCAN", "starting_structure": "a calculated one from the Alexandria database"}, "values": {"band_gap_eV": 2.29, "gap_type": "indirect", "valence_top_at": "zone-boundary point k = (1, 0, 0)", "conduction_bottom_at": "near k = (0.01, 0.39, −0.48)", "least_direct_gap_eV": 2.5, "least_direct_gap_at": "zone-boundary point k = (0.5, 0.5, 0)", "band_gap_with_spin_orbit_eV": null}, "ground_state": {"method": "r²SCAN", "program": "dft", "energy_above_hull_meV_per_atom": 27, "band_gap_eV": 0.36, "band_gap_with_spin_orbit_eV": 0.0, "magnetic_order": "ferromagnetic"}, "notes_on_the_results": {"notes": ["Both edges belong to the majority spin.", "HSE06's state is the lower of two that were found with the d or f orbitals filled differently, by 1 meV per atom."]}, "run_times": {"this_property": ["HSE06 single point with band energies, 2 runs (9 atoms, 36 k-points, bands at 6 k-points, spin-polarised): 3.9 to 4.6 min each on 16 vCPUs (Intel Xeon).", "PBEsol+U single point, 2 runs (9 atoms, 12 k-points, spin-polarised): 6 to 28 s each on 4 vCPUs (Intel Xeon).", "PBEsol+U search for the lowest filling of the orbitals (9 atoms, 12 k-points, spin-polarised, light settings): 87 s on 4 vCPUs (Intel Xeon).", "Together these used 2.4 vCPU-hours."]}}